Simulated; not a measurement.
{"formula": "Mg4IrPdSi2", "space_group": "P-6m2", "property": "optical response and colour of a metal", "method": {"name": "r²SCAN", "program": "dft", "known_error": "In our tests on 21 metals, its reflectance near 633 nm missed the measured one by 4 percentage points in the median, but by 19 to 28 in copper, TiN and AuAl₂, and in an earlier test by 38 in VN."}, "notes": ["The spectrum is that of independent particles, without local fields or spin–orbit coupling. The free electrons' damping isn't calculated, but taken as 0.1 eV. The transitions between bands are smeared by 0.1 eV, and their lifetimes, which would smooth peaks and dips, are left out.", "A reflectance is a flat surface's at normal incidence, and the colour is that of its mirror reflection in daylight. They and ε are means over polarisations. The film is free-standing and has that mean ε, and the sunlight is AM1.5G. The sphere is far smaller than the wavelength, and a value for a range is a mean over photon energy. The dip is the lowest clear local minimum from 390 to 750 nm, and its place is only rough.", "The lowest plasmon is taken as the first energy at which ε₁ rises through zero with an ε₂ under 2, or under 5 if that zero is sharp. The strongest peak of energy loss can lie far higher. Over 8 eV ε₁ often grazes zero, so the plasmon can be many eV wide, and another zero could have counted. Its energy hasn't been tested against measurement."], "values": {"unscreened_plasma_energy_of_free_electrons_eV": 4.89, "least_unscreened_plasma_energy_over_polarisations_eV": 0.68, "polarisation_of_plasmon_and_onset": "across c", "lowest_plasmon_eV": 16.57, "interband_onset_eV": null, "reflectance_percent": {"450 nm": 46, "550 nm": 48, "633 nm": 48, "650 nm": 47}, "permittivity_at_633_nm": {"ε1": 5.3, "ε2": 16}, "dip_in_reflectance": {"wavelength_nm": 720, "reflectance_percent": 45}, "interband_ε2": {"0.5 eV": 11, "0.75 eV": 14, "1 eV": 13, "1.25 eV": 12, "1.5 eV": 12, "2 eV": 17, "3 eV": 13, "5 eV": 7.5}, "colour_CIELAB": {"L*": 75, "a*": 1, "b*": 2, "C*": 3}, "sunlight_absorbed_by_an_opaque_piece_percent": 47, "daylight_through_a_10_nm_film_percent": 32, "width_of_hyperbolic_range_eV": 0.77, "absorption_of_a_small_sphere_in_water_um2_per_um3": {"400 to 700 nm": 16, "700 to 1350 nm": 6.1}, "mean_interband_ε2_from_800_to_2500_nm": 13}, "structure": {"cell": {"a": 4.23, "c": 8.682}, "sites": [["Mg", "2g", 0, 0, 0.3328], ["Mg", "2h", "1/3", "2/3", 0.161], ["Ir", "1a", 0, 0, 0], ["Pd", "1d", "1/3", "2/3", 0.5], ["Si", "1e", "2/3", "1/3", 0], ["Si", "1f", "2/3", "1/3", 0.5]], "relaxed_in": "r²SCAN", "starting_structure": "a calculated one from the Open Quantum Materials Database"}, "ground_state": {"method": "r²SCAN", "program": "dft", "energy_above_hull_meV_per_atom": 5, "magnetic_order": "none"}, "notes_on_the_results": {"notes": ["The free electrons' plasma energy is 4.89 eV (6.0 across c and 0.7 along c). The plasmon is given for light polarised across c, where the crystal conducts best. That polarisation's ε₁ first rises through zero at 1.73 eV, but with an ε₂ of 14 that is too damped to count as a plasmon. The lowest zero that is sharp, or has little loss, is the plasmon at 16.57 eV.", "Up to 8 eV, the mean ε₂ of the transitions between bands has local peaks of 16 at 0.9 eV, 17 at 2.0 eV, 13 at 3.0 eV and 13 at 3.8 eV. For light polarised across c, the ε₂ of the transitions between bands is already over 1 at 0.3 eV, the lowest energy that is looked at, so no onset is given. A clear window, in which it stays under 1 just above the plasmon, is looked for only where the plasmon lies under 5 eV.", "At 633 nm, depending on the polarisation, it reflects 51% across c and 43% along c, a contrast of 8 points.", "The absorption of a small sphere of it in water has no strong, clear peak between 0.5 and 5 eV, but rises to 64 μm² per μm³ by 5 eV. The sphere's plasmon needs ε₁ near −3.5 and a small ε₂.", "From 0.3 eV, the lowest energy that is looked at, to 1.07 eV the crystal is hyperbolic: ε₁ is negative for one polarisation and positive for another, and in both larger in size than ε₂. The loss matters least at 0.56 eV, where ε is −90 + 31i across c and 16 + 3.4i along c. Its upper end is set by the negative ε₁, and just beyond it ε is −18 + 18i across c."]}, "run_times": {"this_property": ["r²SCAN single point with independent-particle optics (8 atoms, 500 k-points, 51 empty bands, k·p interpolation between the k-points): 16 min on 4 vCPUs (AMD EPYC)."]}}